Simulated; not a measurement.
{"formula": "Rb3MnF7", "space_group": "P4/mbm", "property": "magnetocrystalline anisotropy and orbital moments", "method": {"name": "r²SCAN with spin–orbit coupling, in the projected form, by second variation, without the spins' canting", "program": "dft", "known_error": "On insulators with first-row d³ or high-spin d⁵ ions in our tests, it missed the measured anisotropy by up to 0.35 meV per magnetic atom. On eight of those in the DFT code, second variation missed by up to 0.13 meV, which was half of that crystal's measured value, and gave the wrong sign for one with a tiny anisotropy. r²SCAN has no unique form for spins that can tilt. On 60 random magnets with small cells, in the DFT code but with older PAW data and coarser k-meshes, the spin–orbit part in its multicollinear form, which we trust less, differed from the projected form's by a median of 21%, and had the other sign for 6."}, "notes": ["These values belong to the calculated collinear order, which may well not be the real one, and another order would have others.", "The anisotropy is for 0 K, and includes the dipolar energy. We haven't tested the orbital moments against measurements.", "An element's sites are numbered as they come in the structure.", "The remaining notes are on the crystal's structure and ground state.", "In our tests on five chlorides and bromides, the gap in r²SCAN with a U was up to 1.5 eV too narrow. We have tested no fluoride, whose gap may be several eV too narrow.", "r²SCAN+U can choose the wrong magnetic order, or give one to a crystal that really has none."], "caution": "Some of these results are doubtful; see the notes after them.", "values": {"anisotropy_constant_MJ_per_m3": -0.02, "anisotropy_energy_meV_per_magnetic_atom": -0.023, "easy_plane_at_right_angles_to": "c", "direction_is_clear_of_the_known_error": false, "spin_magnetisation_T": 0.19, "orbital_moments_μB": {"spins along c": {"Mn": -0.015}, "spins along a": {"Mn": -0.016}}}, "structure": {"cell": {"a": 7.989, "c": 5.881}, "sites": [["Rb", "2a", 0, 0, 0], ["Rb", "4h", 0.1897, 0.6897, 0.5], ["Mn", "2d", 0, 0.5, 0], ["F", "2b", 0, 0, 0.5], ["F", "4g", 0.1601, 0.6601, 0], ["F", "8k", 0.3881, 0.8881, 0.2207]], "relaxed_in": "r²SCAN+U (U = 1.7 eV on Mn)", "starting_structure": "a measured one from the Crystallography Open Database"}, "ground_state": {"method": "r²SCAN+U", "program": "dft", "energy_above_hull_meV_per_atom": 0, "magnetic_order": "ferromagnetic", "kind_of_order_is_decided_in_this_method": false}, "notes_on_the_results": {"notes": ["Spin–orbit coupling is added to the collinear state by second variation. In r²SCAN the spin moments within atomic spheres are Mn 2.44, F2 0.03, F3 0.03 μB. This calculation leaves out the U, so its moments and gap differ from the ground state's. Without spin–orbit coupling, and on a rough k-mesh, the gap is about 2.8 eV.", "The spins come out lying in the plane at right angles to c. Along c they cost 0.0230 meV per magnetic atom more, so K = −0.0197 MJ/m³. K is less than semilocal functionals usually miss by in an insulator, so which direction is easier isn't settled.", "In meV per magnetic atom, the energy along a less that along c is made of −0.0224 from spin–orbit coupling in second variation and −0.0007 from the dipolar fields between the atoms (without a sample's shape). Half the change in each element's spin–orbit energy is Rb −0.0010, Mn −0.0214, F +0.0000. That splits what two elements cause together equally between them, and would add up to the first part if second order were exact.", "Orbital moments are means over a site's atoms, projected on orthogonalised (Löwdin) atomic orbitals, in second variation, and positive where parallel to the atom's spin.", "The anisotropy field 2|K|/M would be 0.265 T, but no field, magnetic hardness or energy product is given as a value, since K's sign isn't settled.", "The dipolar part is summed over the spin density of the run without spin–orbit coupling. It leaves out each atom's field on itself, taking an atom to be all the points that lie nearest to it. With touching spheres as the atoms, it would be −0.0017 meV per magnetic atom, in place of −0.0007.", "In its projected form, r²SCAN sees the spin density only along the direction that is being tested, so a tilt of the spins away from that direction has no exchange field. Symmetry lets the spins cant when they lie along some of these directions. The projected form leaves out the energy of that canting, which can exceed the whole anisotropy, and reverse its sign. Second variation in the multicollinear form, which includes canting but can also give an ion a false anisotropy, above all one of spin ½, would make the whole energy along a less that along c −0.0211 meV per magnetic atom, in place of −0.0230.", "The finest k-mesh has 288 points, with a smearing of 0.05 eV. The directions are compared by their free energies at that smearing. The PAW data and the cutoff, of 627 eV, are the defaults of the DFT code.", "The remaining notes are on the crystal's structure and ground state.", "The magnetic order is undecided, since the lowest states are too close to rank with confidence."]}, "run_times": {"this_property": ["r²SCAN single point (22 atoms, 36 k-points, spin-polarised): 20 s on 4 vCPUs (Intel Xeon).", "NumPy and SciPy, dipolar sum over the spin density: 24 s on 4 vCPUs (Intel Xeon).", "r²SCAN single point with force-theorem magnetic anisotropy, continued from the converged state, 2 runs (22 atoms, 36 k-points, 288-point k-mesh for the non-self-consistent bands, spin-polarised): 2.6 to 3.9 min each on 4 vCPUs (Intel Xeon).", "Together these used 29 vCPU-minutes."]}}